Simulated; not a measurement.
{"formula": "AgTaO3", "space_group": "R3c", "property": "the band gap in LAK, TASK, mTASK or HLE17, semilocal stand-ins for a hybrid", "method": {"name": "a meta-GGA made for gaps, starting from the crystal as relaxed in r²SCAN", "program": "VASP 6.6.1", "settings": {"functional": "HLE17"}, "run_in": "HLE17", "in_general": "Each meta-GGA is self-consistent on the ground state's structure and magnetic order, without spin–orbit coupling. In our tests against measured gaps, mean errors for s–p semiconductors and wide-gap insulators were: TASK +0.1 and −0.5 eV, mTASK +0.4 and +0.5, LAK −0.2 and −2.4, HLE17 −0.3 and −1.7, and r²SCAN −0.6 and −2.5. All were low for oxides with empty d shells, and TASK averaged −0.7 in oxides and fluorides. VASP gives the levels, and our own scripts find the band edges. Any check in GPAW calls Libxc through a wrapper of our own for LAK and HLE17, and makes some of its PAW files afresh.", "caveats": ["HLE17's authors scaled its exchange and correlation empirically, partly to match semiconductors' measured band gaps, and this crystal may have been among those used."]}, "values": {"band_gap_in_HLE17_in_eV": 2.25, "excess_of_the_least_direct_gap_over_the_band_gap_in_HLE17_in_eV": 0.08}, "structure": {"cell": {"a": 5.522, "c": 13.766}, "sites": [["Ag", "6a", 0, 0, 0], ["Ta", "6a", 0, 0, 0.2511], ["O", "18b", -0.0006, 0.4417, 0.4982]], "relaxed_in": "r²SCAN", "starting_structure": "a measured one from the Crystallography Open Database"}, "notes_on_the_results": {"notes": ["Band gap in HLE17, by VASP, on the structure that r²SCAN gave: 2.25 eV, indirect, from a point near k = (0.53, 0, 0.11) to the zone-boundary point k = (0, 0.5, 1). The least direct gap is 2.34 eV, at a point near k = (0, 0.44, 0.9). Here k is in the reciprocal axes of the conventional cell.", "Band gap in r²SCAN itself, by our DFT code in the ground state: 2.34 eV, indirect, from a point near k = (0.53, 0, 0.11) to the zone-boundary point k = (0, 0.5, 1)."]}, "run_times": {"this_calculation": ["VASP, HLE17 ground state and band-edge search (10 atoms, 4×4×4 k-mesh): 2.8 min on 16 vCPUs (AMD EPYC)."]}}